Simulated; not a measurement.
{"step": "Hf(CH3)Cp2* → Hf(CH3)(Cp)* + (Cp)*", "abbreviations": {"Cp": "cyclopentadienyl, C5H5"}, "face": "HfSi(210)", "about": "Part of a network of reactions for the thermal atomic layer deposition of HfSi on itself. The slab was cut from the crystal at rev-vdW-DF2's lattice (a = 6.878, b = 3.778, c = 5.234 Å), and is 6.0 Å thick, with its lowest 42% of atoms held and Si outermost. In rev-vdW-DF2 it had the lowest surface energy of 39 endings of 9 low-index faces that aren't polar, each in its smallest cell, at chemical potentials midway between those of the film's equilibria with its two neighbouring solids. In rev-vdW-DF2's tests of this slab with Cl, CO and an adatom, a finer k-mesh than the energies' moved an energy of adsorption by up to 0.004 eV (0.2%), a wider cell (where the site was the same) by 0.009 eV (0.5%), and more held layers by 0.07 eV (4.1%), where the percentages are of those energies' mean size.", "method": "Plane-wave PAW DFT in our DFT code. rev-vdW-DF2 made the structures and vibrations, from starts that learned potentials proposed, and r²SCAN+rVV10, optB88-vdW and RPBE are single points on those structures. optB88-vdW is close kin to rev-vdW-DF2, so their agreement shows little, and RPBE has no dispersion, so it binds large fragments too weakly. A star marks what is adsorbed. Each fragment is alone in its cell on a clean face, where a film that grows is crowded and rough. Energies are electronic, with no zero-point energy unless they say so. The slab is Hf48Si48, with its lowest 40 atoms held, in a cell of 2.14 nm² by 25 Å, with a dipole correction. Its k-mesh is 2×2 shifted for structures and 2×2 shifted for energies, which are extrapolated from a Gaussian smearing of 0.2 eV. Each energy had a search for lower electronic states. rev-vdW-DF2's also tested for a magnet, and the other methods have spin only where it found one. Wavenumbers are with the slab held still, so by the reduced mass the stretch of a bond to one of its atoms is too low, by up to about half where that atom is much the lighter. Reactants and products are each at their lowest found, and apart, from runs that aren't among those timed here. Atoms count as bonded within 1.22 times the sum of their covalent radii plus 0.1 Å, and hollows of different stacking aren't told apart.", "search": "The learned potential PET-MAD began 32 scans, and refined the lowest, which it also tried at 24 other places. Another learned potential climbed from 32 copies of the lowest tops. DFT tried 2 of the lowest paths, and a lower one may exist. Moves between sites and conformers are taken to be faster than the step. One calculator jumped between all these structures, which is the likely cause of any warning on its trajectory's energy.", "known_errors": ["Against 15 barriers of small molecules on Ru, Rh, Ir and NiAl, derived from measurements (three are those of functionals that match molecular beams, one of them RPBE), the mean absolute error was 0.41 eV (46% of the mean size) in rev-vdW-DF2, 0.50 (55%) in r²SCAN+rVV10, 0.35 (39%) in optB88-vdW and 0.16 (18%) in RPBE. On average rev-vdW-DF2 put the 7 from the gas 0.56 eV (77%) too low, the 5 splittings on the surface 0.29 eV (31%) too low and the 3 recombinations 0.28 eV (22%) too high. In rev-vdW-DF2, 29 differences between them of over 0.2 eV (0.87 on average) were 58% off, and 86% had the right sign. So rev-vdW-DF2 missed our pass mark (0.2 eV and 25%, with differences under 50% off and 85% right in sign). RPBE met it. Trends between faces are barely tested. No measured case had a halogen, a precursor or a large ligand, or was on Mo or a silicide.", "In all 26 whole reactions that were checked against tabulated enthalpies (of metal halides, carbonyls and RuO₄), all four methods put the way from the gaseous precursor to the film too far uphill, by a mean 1.6 to 1.9 eV a molecule (47% to 57% of the mean size). Their spread doesn't show this error, and how it's shared among the steps is unknown.", "A random 162 steps were searched again on PET-MAD alone, about three times as hard and from another seed. In rev-vdW-DF2 its top was over 0.1 eV lower (about 14% of a typical barrier) in 24, and that much higher in 11. Only 10 of the lower ones were converged saddles that lead to the products, and those were at most 0.5 eV lower.", "As a test of the program alone, VASP made r²SCAN+rVV10 single points on the same structures for 1099 steps of smaller fragments without spin. Its barriers differed from our DFT code's by a mean 0.004 eV (0.6% of their mean size), and by at most 0.03."], "outcome": "The top is a saddle that was converged on DFT's forces, with a negative curvature along its mode. DFT relaxations from its two sides gave the structures before and after it. Those could stop at 0.05 eV/Å, so either may be a shelf and no true minimum.", "top_above_the_reactants_eV": {"rev-vdW-DF2": 0.3, "r²SCAN+rVV10": 0.31, "optB88-vdW": 0.26, "RPBE": 0.15, "range": "0.16 eV, 63% of their mean size (0.05 eV without RPBE)"}, "reaction_energy_eV": {"rev-vdW-DF2": -0.55, "r²SCAN+rVV10": -0.5, "optB88-vdW": -0.55, "RPBE": -0.83, "range": "0.33 eV, 54% of their mean size (0.05 eV without RPBE)", "signs": "agree"}, "rates": {"about": "By transition-state theory, at kT/h over the highest in free energy of the top and the two sides, with no tunnelling, diffusion or count of equivalent paths. Where two fragments meet, a constant is per site, and is to be multiplied by both coverages. The adsorbate's atoms vibrate harmonically on a rigid slab, with imaginary modes and those under 50 cm⁻¹ raised to that, which understates the entropy of what is loosely bound.", "°C": [200, 300, 400], "forward": {"rev-vdW-DF2_zero_point_change_to_the_top_eV": -0.01, "rev-vdW-DF2_prefactor_over_the_top_at_300_°C_per_s": "5.2e+12", "log10_rate_constant_per_s": {"rev-vdW-DF2": [9.6, 10.1, 10.5], "r²SCAN+rVV10": [9.4, 10.0, 10.4], "optB88-vdW": [10.0, 10.5, 10.8], "RPBE": [11.2, 11.4, 11.6], "range": [1.8, 1.4, 1.2], "range_without_RPBE": [0.6, 0.5, 0.4]}}, "backward": {"rev-vdW-DF2_zero_point_change_to_the_top_eV": -0.05, "rev-vdW-DF2_prefactor_over_the_top_at_300_°C_per_s": "2.9e+12", "log10_rate_constant_per_s": {"rev-vdW-DF2": [3.9, 5.4, 6.5], "r²SCAN+rVV10": [4.3, 5.8, 6.8], "optB88-vdW": [4.3, 5.8, 6.8], "RPBE": [2.5, 4.3, 5.5], "range": [1.8, 1.5, 1.3], "range_without_RPBE": [0.4, 0.4, 0.3]}}}, "in_rev-vdW-DF2": {"apart": {"Hf(CH3)Cp2*": "Hf to 4 Hf and 2 Si; C to 1 Hf (×3); H to 1 Hf (×2)", "Hf(CH3)(Cp)*": "Hf to 3 Hf and 2 Si; C to 1 Hf (×2); H to 1 Hf", "(Cp)*": "C to 1 Hf (×5)"}, "along_the_path": {"before": {"eV_against_the_top_on_the_structures_mesh": -0.28, "parting_Hf1–C14_Å": 2.49, "bonded": "Hf to 4 Hf and 2 Si; C to 1 Hf (×3); H to 1 Hf (×2)"}, "top": {"eV_against_the_top_on_the_structures_mesh": 0.0, "parting_Hf1–C14_Å": 2.92, "bonded": "Hf to 3 Hf and 2 Si; C to 1 Hf (×4); H to 1 Hf (×2)"}, "after": {"eV_against_the_top_on_the_structures_mesh": -0.82, "parting_Hf1–C14_Å": 4.08, "bonded": "Hf to 3 Hf and 2 Si; C to 1 Hf (×7); H to 1 Hf"}}, "at_the_top": {"bonds_to_the_slab_Å": {"Hf1–Si(s)": [2.63, 2.71], "Hf1–Hf(s)": [3.2, 3.51, 3.65], "C2–Hf(s)": [2.52], "H3–Hf(s)": [2.18], "C8–Hf(s)": [2.52], "C10–Hf(s)": [2.54], "C22–Hf(s)": [2.72], "H23–Hf(s)": [2.24]}, "own_bonds_Å": {"Hf1–C2": 2.34, "C6–C8": 1.42, "C8–C10": 1.43, "C10–C12": 1.42, "C6–C14": 1.42, "C12–C14": 1.42, "Hf1–C16": 2.55, "Hf1–C18": 2.54, "C16–C18": 1.42, "Hf1–C20": 2.49, "C18–C20": 1.41, "Hf1–C22": 2.46, "C20–C22": 1.44, "Hf1–C24": 2.5, "C16–C24": 1.42, "C22–C24": 1.43}, "bader_charge_e": -0.15, "bader_charges_e": {"Hf1": 1.66, "C2": -0.56, "C6": -0.08, "C8": -0.2, "C10": -0.2, "C12": -0.09, "C14": -0.15, "C16": -0.14, "C18": -0.12, "C20": -0.16, "C22": -0.29, "C24": -0.15}, "work_function_eV": {"clean": 4.4, "with_it": 3.87}, "d_band_centre_of_the_bonded_atoms_when_clean_eV": 1.39, "largest_move_of_a_slab_atom_Å": 0.39, "wavenumbers_cm-1": "69i 39 57 63 73 104 109 122 132 148 158 169 252 261 270 279 292 303 378 521 578 587 588 591 676 712 727 754 769 801 803 811 814 821 829 844 867 900 909 956 985 992 1025 1032 1037 1046 1052 1107 1113 1208 1227 1258 1317 1327 1334 1335 1361 1398 1403 1406 1413 1418 2623 2779 2888 3001 3008 3112 3114 3119 3123 3128 3137 3141 3152", "structure_Å": "Hf1 0.00 0.00 1.65; C2 -1.11 1.99 2.19; H3 -1.86 2.67 1.70; H4 -1.78 1.48 2.91; H5 -0.48 2.69 2.77; C6 -3.62 -0.94 2.66; H7 -3.99 0.08 2.77; C8 -4.41 -2.07 2.38; H9 -5.50 -2.09 2.38; C10 -3.54 -3.21 2.32; H11 -3.85 -4.26 2.25; C12 -2.23 -2.76 2.60; H13 -1.34 -3.40 2.65; C14 -2.28 -1.37 2.84; H15 -1.50 -0.77 3.32; C16 0.74 -0.57 4.02; H17 0.02 -0.81 4.80; C18 1.25 0.73 3.74; H19 0.98 1.64 4.25; C20 2.18 0.61 2.68; H21 2.79 1.41 2.26; C22 2.24 -0.77 2.28; H23 3.13 -1.23 1.80; C24 1.35 -1.49 3.14; H25 1.19 -2.57 3.10; Si(s) 0.33 -0.03 -0.96; Hf(s) -0.46 -2.61 -0.86; Hf(s) -1.10 2.28 -0.31; Hf(s) 2.55 -1.33 -0.36; Si(s) -1.99 -0.30 -0.17; Hf(s) -3.76 -2.30 -0.04"}}, "notes": ["Whatever has over nine atoms other than H is in a wider cell than the rest. Each energy is taken against its own cell's clean slab."], "run_times": ["a search for a fragment's poses with the learned potential PET-MAD (121 atoms): 1,458 s on 16 vCPUs (AMD EPYC).", "a search for a step's saddles with the learned potential PET-MAD (121 atoms): 2,151 s on 16 vCPUs (Intel Xeon).", "rev-vdW-DF2 search for a saddle and its ends in our DFT code, with the learned potential PET-MAD choosing the steps (121 atoms): 2,298 s on 16 vCPUs (AMD EPYC).", "rev-vdW-DF2 relaxation of a slab in our DFT code (96 atoms): 89 s on 16 vCPUs (AMD EPYC).", "rev-vdW-DF2 single point on a slab in our DFT code, with a search for lower electronic states, 3 runs (96 to 121 atoms): 130 to 582 s each on 16 vCPUs (AMD EPYC, Intel Xeon).", "r²SCAN+rVV10 single point on a slab in our DFT code, with a search for lower electronic states, 2 runs (96 to 121 atoms): 327 to 361 s each on 16 vCPUs (AMD EPYC, Intel Xeon).", "optB88-vdW single point on a slab in our DFT code, with a search for lower electronic states, 2 runs (96 to 121 atoms): 118 to 138 s each on 16 vCPUs (AMD EPYC, Intel Xeon).", "RPBE single point on a slab in our DFT code, with a search for lower electronic states, 2 runs (96 to 121 atoms): 66 to 95 s each on 16 vCPUs (AMD EPYC).", "searches for saddles and their ends with a learned potential, and not DFT (121 atoms): 29 s on one shared H100.", "rev-vdW-DF2 force constants of an adsorbate by finite differences in our DFT code, 5 runs (121 atoms): 1,285 to 2,182 s each on 16 vCPUs (AMD EPYC)."]}